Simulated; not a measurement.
{"subject": "Segregation of S in place of Ni to the coincidence interface of NiAl(110) with two sheets of graphene", "series": ["Guests in place of Ni at the coincidence interface of NiAl(110) with two sheets of graphene, in which the guest changes", "S in place of Ni at the interfaces of NiAl (CsCl type), in which the other material or the faces that meet changes"], "method": "Plane-wave PAW r²SCAN+rVV10, at a cutoff of 480 eV, with no spin–orbit coupling, zero-point energy or entropy. The periodic cell has 188 sites and one guest for every 1.04 nm² of the interface, 8.6 Å from its images. Its size is fixed, and its second interface, whose atoms are held, is 13.7 Å away across the NiAl. The learned potential PET-MAD proposed forms at the interface from 59 starts. r²SCAN+rVV10 relaxed 13 of those forms, mostly the likeliest to be lowest. The perfect crystal, in a cell of 128 sites, was searched likewise. Throughout, the perfect crystal included, the guest replaces one Ni atom. It may prefer another sort of site, which isn't compared here. A guest beside a vacancy wasn't tried, and a large one may lie lower there. Nor was it tried on the sites of the C or inside that, where it may lie lower. Relaxations ran to 0.015 eV/Å, looser than the program's default, on 5 k-points with a Gaussian smearing of 0.25 eV. Each energy is a single point on 29 k-points, at a smearing of 0.15 eV, with a search for lower electronic states, extrapolated to no smearing. In those the program solves a few k-points and interpolates to the rest, which isn't its default, and the search's trials take a coarser mesh. The other cells' meshes are about as dense. The other methods are such single points on r²SCAN+rVV10's lowest structures, scaled to their own volume of NiAl: rev-vdW-DF2 (390 eV, lengths × 1.0083) and RPBE+D4 (390 eV, lengths × 0.9979). Neighbours are an element's atoms up to 1.25 times as far as its nearest. A segregation energy is a form's energy less that of the guest's lowest form in the perfect crystal, so a negative one means that the interface binds it. Whether the guest would dissolve or precipitate isn't tested.", "known_errors": "In our tests on 6 cases at interfaces, twice the area moved the lowest segregation energy by 0.04 eV on average (8% of the mean size, and at most 0.11 eV), and the change in the work of separation by 0.07 eV on average (8% of the mean size, and at most 0.18 eV). Harder searches on other potentials found a form over 0.05 eV lower, in the bulk or at the interface, in none of 20 random cases, and on the faces in 4 of 20. None of those tests had a compound wire or SiO2. ", "lab_check": "Too few measurements could be compared to pass or fail our segregation energies at interfaces. Against the only one, a loosely measured enthalpy at Al's interface with Al₂O₃, r²SCAN bound the guest too weakly, by 57% of the measured size.", "clean_interface": {"method": "r²SCAN+rVV10", "surface_cells_of_wire_and_partner": [9, 20], "angle_between_their_shortest_lattice_vectors_deg": 30.0, "wire_strain_percent": 0, "partner_principal_strains_percent": [0.8, -1.2], "wire_thickness_A": 13.7, "partner_thickness_A": 7.0, "wire_atoms_in_a_full_layer": 18, "wire_atoms_added_at_the_interface": 0, "wires_outer_layers": [{"atoms": 18, "spacing_from_the_partners_first_layer_A": 3.64}], "pairs_across_the_interface": {"Al-C": {"shortest_A": 3.58}, "Ni-C": {"shortest_A": 3.73}}, "work_of_separation_J_m2": 0.39, "work_of_parting_one_layer_within_the_wire_J_m2": 4.08, "found_by": "learned potentials' searches over translations and the number of the wire's formula units, with the lowest forms relaxed in r²SCAN+rVV10. The orientation and termination were chosen, and the interface was kept sharp."}, "in_the_perfect_crystal": [{"form": "in place of Ni", "r²SCAN+rVV10": {"site_without_the_guest": {"neighbours": "8 Al at a mean 2.47 Å and 6 Ni at a mean 2.86 Å", "Voronoi_volume_A3": 11.7}, "guest_to_neighbours_A": {"Al": [2.54, 2.54, 2.54, 2.54, 2.54, 2.54, 2.54, 2.55], "Ni": [2.94, 2.94, 2.94, 2.94, 2.94, 2.94]}, "guest_Voronoi_volume_A3": 12.7, "largest_move_of_the_host_A": 0.09, "guest_Bader_charge_e": -1.79}}], "at_the_interface": [{"form": "off its site, 0.9 Å from the plane, with one Ni site left empty 1.5 Å away", "such_places_per_nm2": 0.96, "r²SCAN+rVV10": {"site_without_the_guest": {"neighbours": "6 Al at a mean 2.45 Å and 4 Ni at a mean 2.83 Å", "Voronoi_volume_A3": 15.5}, "guest_off_that_site_A": 1.51, "guest_to_neighbours_A": {"Ni": [2.21], "Al": [2.33, 2.33], "C": [2.91, 3.04, 3.27, 3.28, 3.51, 3.52]}, "guest_Voronoi_volume_A3": 19.3, "largest_move_of_the_host_A": 0.22, "guest_Bader_charge_e": -1.38, "segregation_energy_eV": -3.09}}, {"form": "off its site, 0.8 Å from the plane, with one Ni site left empty 1.5 Å away", "such_places_per_nm2": 1.92, "r²SCAN+rVV10": {"site_without_the_guest": {"neighbours": "6 Al at a mean 2.45 Å and 4 Ni at a mean 2.83 Å", "Voronoi_volume_A3": 15.5}, "guest_off_that_site_A": 1.52, "guest_to_neighbours_A": {"Ni": [2.21], "Al": [2.33, 2.33], "C": [3.0, 3.1, 3.11, 3.26, 3.31, 3.36, 3.64]}, "guest_Voronoi_volume_A3": 19.1, "largest_move_of_the_host_A": 0.19, "guest_Bader_charge_e": -1.37, "segregation_energy_eV": -3.09}}, {"form": "off its site, 0.8 Å from the plane, with one Ni site (the roomiest) left empty 1.5 Å away", "such_places_per_nm2": 1.92, "r²SCAN+rVV10": {"site_without_the_guest": {"neighbours": "6 Al at a mean 2.45 Å and 4 Ni at a mean 2.83 Å", "Voronoi_volume_A3": 15.5}, "guest_off_that_site_A": 1.51, "guest_to_neighbours_A": {"Ni": [2.21], "Al": [2.33, 2.33], "C": [2.98, 3.05, 3.17, 3.26, 3.41, 3.44, 3.57, 3.72]}, "guest_Voronoi_volume_A3": 19.2, "largest_move_of_the_host_A": 0.19, "guest_Bader_charge_e": -1.37, "segregation_energy_eV": -3.09}}, {"form": "off its site, 0.9 Å from the plane, with one Ni site left empty 1.5 Å away", "such_places_per_nm2": 0.96, "r²SCAN+rVV10": {"site_without_the_guest": {"neighbours": "6 Al at a mean 2.45 Å and 4 Ni at a mean 2.83 Å", "Voronoi_volume_A3": 15.4}, "guest_off_that_site_A": 1.5, "guest_to_neighbours_A": {"Ni": [2.21], "Al": [2.33, 2.33], "C": [2.9, 3.07, 3.24, 3.26, 3.56, 3.57]}, "guest_Voronoi_volume_A3": 19.3, "largest_move_of_the_host_A": 0.22, "guest_Bader_charge_e": -1.38, "segregation_energy_eV": -3.09}}, {"form": "off its site, 0.8 Å from the plane, with one Ni site left empty 1.5 Å away", "such_places_per_nm2": 1.92, "r²SCAN+rVV10": {"site_without_the_guest": {"neighbours": "6 Al at a mean 2.45 Å and 4 Ni at a mean 2.83 Å", "Voronoi_volume_A3": 15.5}, "guest_off_that_site_A": 1.52, "guest_to_neighbours_A": {"Ni": [2.21], "Al": [2.33, 2.33], "C": [2.92, 3.01, 3.27, 3.33, 3.46, 3.47]}, "guest_Voronoi_volume_A3": 19.3, "largest_move_of_the_host_A": 0.21, "guest_Bader_charge_e": -1.37, "segregation_energy_eV": -3.08}}, {"form": "off its site, 0.9 Å from the plane, with one Ni site left empty 1.5 Å away", "such_places_per_nm2": 0.96, "r²SCAN+rVV10": {"site_without_the_guest": {"neighbours": "6 Al at a mean 2.45 Å and 4 Ni at a mean 2.83 Å", "Voronoi_volume_A3": 15.5}, "guest_off_that_site_A": 1.51, "guest_to_neighbours_A": {"Ni": [2.21], "Al": [2.33, 2.33], "C": [2.92, 3.1, 3.11, 3.41, 3.48, 3.48]}, "guest_Voronoi_volume_A3": 19.3, "largest_move_of_the_host_A": 0.2, "guest_Bader_charge_e": -1.37, "segregation_energy_eV": -3.08}}], "lowest_form": {"segregation_energy_eV": {"r²SCAN+rVV10": -3.09, "rev-vdW-DF2": -2.68, "RPBE+D4": -2.5}, "agreement": "The methods agree on the sign. In r²SCAN+rVV10, rev-vdW-DF2 and RPBE+D4 the interface binds the guest. They span 0.59 eV, or 19% of the largest."}, "cohesion": {"method": "The cell is parted between its two materials by 13 Å of vacuum, with a dipole correction, and relaxed. The change in the work of separation is the guest's energy on the faces less that in its lowest form at the interface (Rice and Wang's measure), so a positive one strengthens it and a negative one embrittles it. This is ideal brittle parting, with no plasticity, and it matters only as far as the guest gathers there. r²SCAN+rVV10 relaxed 1 of the potential's forms on the faces. The two materials stay joined at the cell's second interface.", "lab_check": "This sort missed its lab check, of the sign of a guest's effect on adhesion. With the guest in the lowest form that counted on either face, r²SCAN (in some cases r²SCAN+rVV10) had the right sign in 12 of 13 cases where it lowers a measured adhesion, and in 6 of 11 where it raises one (3 of 11 before we found values on oxides' faces unsound, and stopped counting them). With the guest kept on the wire's face those were 9 of 13 and 9 of 11. Most of the measurements are loose, and a bare face can be far more reactive than a real one.", "with_the_guest_on_the_face_of_the_wire": {"form": "1.3 Å beyond the outermost plane of the face of NiAl, with one Ni site left empty 1.9 Å away", "r²SCAN+rVV10": {"site_without_the_guest": {"neighbours": "6 Al at a mean 2.45 Å and 4 Ni at a mean 2.83 Å"}, "guest_off_that_site_A": 1.94, "guest_to_neighbours_A": {"Ni": [2.23], "Al": [2.37, 2.37]}, "largest_move_of_the_host_A": 0.2, "guest_Bader_charge_e": -1.3, "change_in_work_function_eV": 0.09, "segregation_energy_eV": -3.5}, "change_in_work_of_separation_eV_per_guest": {"r²SCAN+rVV10": -0.41, "rev-vdW-DF2": -0.34, "RPBE+D4": -0.33}, "at_this_coverage": {"r²SCAN+rVV10": {"J_m2": -0.06, "percent_of_the_clean_work": -16.2}}, "agreement": "The methods agree on the sign. In r²SCAN+rVV10, rev-vdW-DF2 and RPBE+D4 it lowers the work of this parting, which may not be the easiest. They span 0.08 eV, or 20% of the largest."}, "with_the_guest_on_the_face_of_the_other_material": "No form there counted, so there's no value, though that parting may be the easier one."}, "structure": {"about": "The lowest form at the interface, relaxed in r²SCAN+rVV10, in Å, from the guest outwards. The interface is normal to z.", "cell": [[8.573, 0.0, 0.0], [0.0, 12.123, 0.0], [-4.121, 0.0, 20.717]], "atoms": "S 0.00 0.00 0.00; Ni -1.96 0.00 -1.03; Al -0.35 -2.09 -0.96; Al -0.35 2.09 -0.96; C -0.39 0.02 2.88; Al -0.32 0.00 -2.92; C 1.03 0.02 2.86; C -1.11 -1.19 2.83; C -1.11 1.23 2.83; Al 2.55 -2.02 -0.97; Al 2.55 2.02 -0.97; C 1.75 -1.19 2.80; C 1.75 1.23 2.80; C -0.39 -2.40 2.77; C -0.39 2.45 2.77; C 1.03 -2.40 2.76; Al 2.47 0.00 -2.90; C 1.03 2.45 2.75; Ni 1.08 -2.05 -3.04; Ni 1.08 2.05 -3.04; Al -3.23 -2.07 -0.88; Al -3.23 2.07 -0.88; C -2.54 -1.19 2.79; C -2.54 1.23 2.79; Ni -1.76 -2.01 -3.00; Ni -1.75 2.02 -3.00; Ni 4.04 0.00 -1.12; C -3.25 0.02 2.79; Ni 1.11 -4.01 -1.08; Ni 1.11 4.01 -1.08; C 3.18 -1.19 2.77; C 3.18 1.23 2.76; Al -3.19 0.00 -3.04; Ni -1.79 -4.05 -1.08; Ni -1.78 4.06 -1.08; C -1.11 -3.61 2.71; C -1.11 3.66 2.71; C 1.75 -3.61 2.70; C 1.75 3.66 2.70; C -3.25 -2.40 2.73; C -3.25 2.45 2.73; Al -0.35 -4.06 -3.00; Al -0.34 4.06 -3.00; Ni 1.09 0.00 -4.95; C -2.54 -3.62 2.70; C -2.54 3.66 2.70; Ni -1.75 0.00 -5.00; Ni 3.94 2.01 -3.03; Ni 3.94 -2.01 -3.03; Al -0.35 -2.02 -5.03; Al -0.35 2.02 -5.03; C -4.68 0.02 2.78; C 3.17 -3.62 2.69; C -0.39 -4.83 2.67; C 3.17 3.66 2.69; C -0.39 4.87 2.67; C 1.03 -4.83 2.67; Al 2.52 -4.05 -3.01; Al 2.52 4.05 -3.01; C 1.03 4.87 2.67; Ni 3.94 -4.06 -1.08; Ni 3.94 4.07 -1.08; C -4.68 -2.40 2.73; C -4.68 2.45 2.73; Al -3.21 -4.03 -3.00; Al -3.21 4.03 -3.00; Al 2.51 -2.02 -5.03; Al 2.51 2.02 -5.03; C -0.40 0.00 6.02; Al -0.33 -6.06 -0.89; C 0.31 -1.21 6.02; C 0.31 1.21 6.02; Al -3.20 -2.02 -5.02; Al -3.20 2.02 -5.02; C -1.83 0.00 6.02; Ni 3.92 0.00 -4.99; C 1.74 -1.21 6.02; C 1.74 1.21 6.02; C -3.25 -4.83 2.67; C -3.25 4.87 2.67; C 2.46 0.00 6.02; C -0.40 -2.42 6.02; C -0.40 2.43 6.02; Ni 1.08 -4.03 -5.00; Ni 1.08 4.04 -5.00; Al 2.50 -6.06 -0.88; C -2.55 -1.21 6.02; C -2.55 1.21 6.02; Ni -1.78 -4.04 -5.00; Ni -1.78 4.04 -5.00; C -1.11 -6.04 2.66; C -1.83 -2.42 6.02; C -1.83 2.43 6.02; C 1.75 -6.04 2.65; Ni 1.10 -6.06 -2.98; Al -3.20 -6.06 -0.88; C 2.46 -2.42 6.02; C 2.46 2.43 6.02; Ni -1.79 -6.06 -2.99; Al -0.34 0.00 -7.02; C 0.31 -3.64 6.02; C 0.31 3.64 6.02; C -2.54 -6.04 2.66; C -4.68 -4.83 2.66; C 1.74 -3.64 6.02; C 1.74 3.64 6.02; C -4.68 4.87 2.66; C -3.97 -1.21 6.02; C -3.97 1.21 6.02; C 3.17 -6.04 2.65; Ni 1.08 -2.02 -7.05; Ni 1.08 2.02 -7.05; Al 2.51 0.00 -7.02; C -2.55 -3.64 6.02; C -2.55 3.64 6.02; Ni -1.77 -2.01 -7.05; Ni -1.77 2.02 -7.05; Ni 3.95 -4.04 -5.01; Ni 3.95 4.04 -5.01; C -4.69 0.00 6.02; C -0.40 -4.85 6.02; C -0.40 4.85 6.02; Ni 3.95 -6.06 -3.01; Al -0.35 -6.06 -5.01; C -1.83 -4.85 6.02; C -1.83 4.85 6.02; C -4.69 -2.42 6.02; C -4.69 2.43 6.02; C -3.97 -3.64 6.02; C -3.97 3.64 6.02; C 2.46 -4.85 6.02; C 2.46 4.85 6.02; Al -0.35 -4.04 -7.03; Al -0.35 4.04 -7.03; Al 2.52 -6.06 -5.01; Ni 3.94 -2.02 -7.05; Ni 3.94 2.02 -7.05; Al 2.51 -4.04 -7.03; Al 2.51 4.04 -7.03; Al -3.20 -6.06 -5.01; C 0.31 -6.06 6.02; C 1.74 -6.06 6.02; Al 5.37 0.00 -7.01; C -2.55 -6.06 6.02; C -4.69 -4.85 6.02; C -4.69 4.85 6.02; Ni 1.08 0.00 -9.03; Ni -1.77 0.00 -9.03; Al -0.34 -2.02 -9.06; Al -0.34 2.02 -9.06; Ni 1.08 -6.06 -7.02; C -3.97 -6.06 6.02; Ni -1.78 -6.06 -7.04; Al 2.51 -2.02 -9.06; Al 2.51 2.02 -9.06; Al 1.25 0.00 9.58; Al -1.61 0.00 9.57; Al 5.37 -4.04 -7.03; Al 5.37 4.04 -7.03; Ni 3.94 0.00 -9.03; Ni 1.08 -4.04 -9.04; Ni 1.08 4.04 -9.04; Ni -0.18 -2.02 9.75; Ni -0.18 2.02 9.75; Ni -1.77 -4.04 -9.04; Ni -1.77 4.04 -9.04; Ni 3.95 -6.06 -7.04; Ni -3.04 -2.02 9.76; Ni -3.04 2.02 9.76; Al 1.25 -4.04 9.58; Al 1.25 4.04 9.58; Al -1.61 -4.04 9.58; Al -1.61 4.04 9.58; Al -4.47 0.00 9.57; Ni 3.94 -4.04 -9.03; Ni 3.94 4.04 -9.03; Al 5.37 -2.02 -9.06; Al 5.37 2.02 -9.06; Al -0.34 -6.06 -9.05; Al 2.51 -6.06 -9.05; Al -4.46 -4.04 9.58; Al -4.46 4.04 9.58; Ni -0.18 -6.06 9.75; Ni -5.89 -2.02 9.75; Ni -5.89 2.02 9.75; Ni -3.04 -6.06 9.76; Al 5.37 -6.06 -9.05; Ni -5.90 -6.06 9.76"}, "run_times": ["r²SCAN+rVV10 stresses of the perfect crystal, for its lattice, in the DFT code (2 atoms): 11 s on 16 vCPUs (AMD EPYC).", "relaxations with the learned potential PET-MAD, which propose the guest's sites, 3 runs (128 to 188 atoms): 80 to 340 s each on 16 vCPUs (AMD EPYC, Intel Xeon).", "r²SCAN+rVV10 relaxation, 23 runs (128 to 188 atoms): 196 to 4,508 s each on 8 vCPUs (AMD EPYC, AMD EPYC 9755, Intel Xeon).", "r²SCAN+rVV10 single point, with a search for lower electronic states, in the DFT code, 10 runs (128 to 188 atoms): 189 to 1,954 s each on 16 vCPUs (AMD EPYC, Intel Xeon).", "rev-vdW-DF2 stresses of the perfect crystal, for its lattice, in the DFT code (2 atoms): 11 s on 16 vCPUs (AMD EPYC).", "rev-vdW-DF2 single point, with a search for lower electronic states, in the DFT code, 3 runs (128 to 188 atoms): 80 to 437 s each on 16 vCPUs (AMD EPYC, Intel Xeon).", "RPBE+D4 stresses of the perfect crystal, for its lattice, in the DFT code (2 atoms): 8 s on 16 vCPUs (AMD EPYC).", "RPBE+D4 single point, with a search for lower electronic states, in the DFT code, 3 runs (128 to 188 atoms): 74 to 696 s each on 16 vCPUs (AMD EPYC, Intel Xeon).", "rev-vdW-DF2 single point, with a search for lower electronic states, in the DFT code, 2 runs (188 atoms): 20 to 24 s each on one H200.", "RPBE+D4 single point, with a search for lower electronic states, in the DFT code, 2 runs (188 atoms): 18 to 23 s each on one H200.", "r²SCAN+rVV10 single point, with a search for lower electronic states, in the DFT code (188 atoms): 57 s on one H200.", "rev-vdW-DF2 single point, with a search for lower electronic states, in the DFT code (188 atoms): 29 s on one H100.", "RPBE+D4 single point, with a search for lower electronic states, in the DFT code (188 atoms): 24 s on one H100."]}